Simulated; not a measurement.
{"formula": "C2H16N2Na4O16P4Zn", "space_group": "P-1", "property": "effective masses", "method": {"name": "r²SCAN+rVV10 without spin–orbit coupling or phonons, as the bare bands' conductivity masses, averaged over each edge's carriers at 300 K", "program": "The DFT code and BoltzTraP2 26.3.1", "known_error": "We have no test on bands as narrow as its holes', whose masses depend strongly on the functional, and whose real carriers often hop as small polarons, while in our tests the electrons' masses of 12 semiconductors were 8% off HSE06's."}, "notes": ["A carrier's mass is the harmonic mean over directions.", "The distance to the next band is the least at one k-point, among the states within 0.1 eV of the edge.", "A density-of-states mass gives the effective density of states at 300 K, and can lie under the conductivity mass where a band isn't parabolic.", "Values are capped at 50 mₑ. A heavier mass is only rough, and the interpolation's noise can make it far too light.", "Coordinates of k are in the reciprocal axes of the conventional cell.", "The remaining notes are on the crystal's structure and ground state.", "The gap in r²SCAN+rVV10 is typically 20 to 30% too narrow, by our tests."], "caution": "Some of these results are doubtful; see the notes after them.", "structure": {"cell": {"a": 5.499, "b": 6.095, "c": 12.282, "alpha": 92.63, "beta": 93.39, "gamma": 93.92}, "sites": [["Na", "2i", 0.0096, 0.5886, 0.8117], ["Na", "2i", 0.3923, 0.4018, 0.3876], ["Zn", "1a", 0, 0, 0], ["C", "2i", 0.4593, 0.9422, 0.2091], ["P", "2i", 0.1478, 0.8958, 0.2518], ["P", "2i", 0.4992, 0.1976, 0.1377], ["O", "2i", 0.0083, 0.8189, 0.1422], ["O", "2i", 0.0797, 0.1125, 0.3033], ["O", "2i", 0.1396, 0.7027, 0.3279], ["O", "2i", 0.2587, 0.2351, 0.0741], ["O", "2i", 0.2808, 0.8484, 0.5482], ["O", "2i", 0.2929, 0.3106, 0.5603], ["O", "2i", 0.2876, 0.821, 0.9365], ["O", "2i", 0.4358, 0.6248, 0.7721], ["N", "2i", 0.484, 0.2466, 0.8623], ["H", "2i", 0.1471, 0.3243, 0.6014], ["H", "2i", 0.1391, 0.8436, 0.5933], ["H", "2i", 0.2199, 0.8061, 0.4732], ["H", "2i", 0.3066, 0.1511, 0.5516], ["H", "2i", 0.3027, 0.2249, 0.8806], ["H", "2i", 0.407, 0.7442, 0.0658], ["H", "2i", 0.41, 0.0444, 0.7202], ["H", "2i", 0.5045, 0.6048, 0.1778]], "relaxed_in": "r²SCAN+rVV10", "starting_structure": "a measured one from the Crystallography Open Database"}, "values": {"electron_mass_mₑ": 0.61, "electron_masses_by_direction_mₑ": {"at 2° from [1−11]": 0.54, "at 23° from [110]": 0.56, "at 26° from [1−1−1]": 0.78}, "electron_density_of_states_mass_mₑ": 0.61, "effective_density_of_conduction_states_at_300_K_per_cm3": 1.2e+19, "conduction_bottom_at": "Γ", "distance_to_the_next_conduction_band_eV": 0.71, "hole_mass_mₑ": 14, "hole_masses_by_direction_mₑ": {"at 2° from [1−10]": 7.8, "at 5° from [110]": 13, "at 2° from the normal to the ab plane": "over 50"}, "hole_density_of_states_mass_mₑ": 9.0, "effective_density_of_valence_states_at_300_K_per_cm3": 6.8e+20, "valence_top_at": "Γ", "distance_to_the_next_valence_band_eV": 0.02}, "ground_state": {"method": "r²SCAN+rVV10", "program": "dft", "energy_above_hull_meV_per_atom": 81, "magnetic_order": "none"}, "notes_on_the_results": {"notes": ["Holes, whose edge lies at Γ: 7.83 mₑ at 2° from [1−10], 13.3 at 5° from [110] and 73 at 2° from the normal to the ab plane, with a harmonic mean of 13.8. Their density-of-states mass, with all bands and valleys, is 9.01 mₑ. At the edge's own wavevector, the next band lies 0.29 eV lower. Among the states within 0.1 eV of the edge, that vertical distance falls to about 0.02 eV.", "HSE06 puts the valence top at zone-boundary point k = (−0.5, 0.5, 0.5), so the holes' masses may differ from these."]}, "run_times": {"this_property": ["r²SCAN+rVV10 single point with band energies, 5 runs (45 atoms, 24 k-points): from 15 s (bands at 74 k-points) to 50 s (bands at 320 k-points) on 16 vCPUs (AMD EPYC), summing to 3.1 min.", "BoltzTraP2, band interpolation and Boltzmann transport (45 atoms, 8 bands, 600 irreducible k-points): 8 s on 4 vCPUs (AMD EPYC).", "Together these used 51 vCPU-minutes."]}}